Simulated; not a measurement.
{"formula": "K3Ag3Nb2S8", "space_group": "C2/c", "property": "Bader charges", "method": {"name": "r²SCAN+rVV10, with Bader's analysis of the density", "program": "our DFT code", "known_error": "In our tests on over 100 crystals, our DFT code's and VASP's mean charges of an element differed by 0.01 e in the median, and by about 0.3 e at most, in perchlorates, where our DFT code's match a calculation with all the electrons."}, "notes": ["Sites are numbered by element in the order of the structure's list, and are given only where an element's atoms differ by 0.05 e or more.", "A Bader charge is not an oxidation state: in a salt it's usually smaller, and in an alloy it also counts how the atoms share the space.", "Our own script averages the atoms' charges, and gives any maximum of the density on a bond between two like atoms of a non-metal or metalloid to those atoms.", "The remaining notes are on the crystal's structure and ground state.", "r²SCAN+rVV10 puts Cu's and Ag's filled d levels too high, so such a compound's gap is typically 0.6 to 1.1 eV too narrow, and can close."], "caution": "The crystal's structure or ground state is in some doubt; see the notes after the results.", "values": {"mean_charges_e": {"K": 0.85, "Ag": 0.34, "Nb": 1.85, "S": -0.91}, "charges_of_unlike_sites_e": {"S1": -0.89, "S2": -0.88, "S3": -0.96, "S4": -0.9}, "mean_basin_volumes_Å3": {"K": 22.1, "Ag": 22.4, "Nb": 13.6, "S": 32.8}}, "structure": {"cell": {"a": 24.261, "b": 5.922, "c": 13.665, "beta": 118.95}, "sites": [["K", "4a", 0, 0, 0], ["K", "8f", 0.1949, 0.4068, 0.1098], ["Ag", "4e", 0, 0.6699, 0.25], ["Ag", "8f", 0.1308, 0.1855, 0.2972], ["Nb", "8f", 0.1298, 0.3132, 0.7828], ["S", "8f", 0.05, 0.4612, 0.1519], ["S", "8f", 0.0964, 0.1085, 0.8898], ["S", "8f", 0.1605, 0.0841, 0.6833], ["S", "8f", 0.2149, 0.4775, 0.4]], "relaxed_in": "r²SCAN+rVV10", "starting_structure": "a measured one from the Crystallography Open Database"}, "ground_state": {"method": "r²SCAN+rVV10", "program": "our DFT code", "energy_above_hull_meV_per_atom": 0, "magnetic_order": "none"}, "notes_on_the_results": {"notes": ["The remaining notes are on the crystal's structure and ground state.", "Its volume ends 7% larger and its cell's b ends 7% longer than in the measured structure from which it began, which is beyond the usual error."]}, "run_times": {"this_property": ["Our DFT code, r²SCAN+rVV10 single point with Bader charges (32 atoms, 60 k-points): 42 s on 16 vCPUs (AMD EPYC)."]}}